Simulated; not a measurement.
{"formula": "Rb2CdCl2F2", "space_group": "I4/mmm", "property": "lattice thermal conductivity", "of": {"temperature_K": 300}, "method": {"name": "the phonons' Boltzmann equation with three-phonon, four-phonon and isotope scattering, and wave-like tunnelling between branches, on forces from r²SCAN+rVV10", "program": "The DFT code, phono3py 4.13 and FourPhonon 1.3, with our own scripts for the force constants", "known_error": "In our test of r²SCAN near 300 K on 7 crystals with such strongly damped phonons, it was typically a factor of 1.4 from the measured value, and mostly too low."}, "notes": ["The crystal is taken as perfectly ordered, and any mixing of its elements on one kind of site, as in a solid solution, would usually lower the conductivity, and greatly if their masses differ widely.", "The conductivity is a mean over directions, for the perfect lattice as it is at 0 K, whether or not that survives to this temperature.", "The force constants were fitted to the forces in 98 randomly displaced supercells, with Born charges found by perturbation theory with r²SCAN.", "The strongest bonds set the cubic forces' share, which says little of a loosely held atom.", "The carriers' medians are weighted by the heat that each mode carries, and that of the free path needn't be the product of the other two. These medians follow whichever modes still carry the heat, so more scattering can raise them.", "Branches are counted from the lowest at each wavevector.", "The phonons' mesh has 1,690 wavevectors, and a listed mode's share of the heat is that of all its equivalent wavevectors together. The modes nearest Γ also stand for the longer waves that the mesh misses, so their shares, and those of the lowest frequencies, depend on the mesh.", "Tunnelling between branches is in the conductivity, and is left out of the shares of the heat and of the medians.", "Wavevectors q are in the reciprocal axes of the conventional cell.", "The remaining notes are on the crystal's structure and ground state.", "The gap of a halide in r²SCAN+rVV10 is typically 25 to 35% too narrow, by our tests."], "caution": "Some of these results are doubtful; see the notes after them.", "structure": {"cell": {"a": 4.553, "c": 15.599}, "sites": [["Rb", "4e", 0, 0, 0.3742], ["Cd", "2a", 0, 0, 0], ["Cl", "4e", 0, 0, 0.1636], ["F", "4c", 0, 0.5, 0]], "relaxed_in": "r²SCAN+rVV10", "starting_structure": "a calculated one, made by putting other elements into a structure from the Materials Project or the Crystallography Open Database and relaxing it with the learned potential PET-OMat"}, "values": {"conductivity_W_per_m_K": 2.0, "conductivity_by_axis_W_per_m_K": {"a": 2.3, "b": 2.3, "c": 1.5}, "isotopically_pure_conductivity_W_per_m_K": 2.0, "conductivity_in_100_nm_grains_W_per_m_K": 1.5, "conductivity_by_axis_within_one_100_nm_grain_W_per_m_K": {"a": 1.8, "b": 1.8, "c": 0.9}, "frequency_below_which_heat_is_carried_in_100_nm_grains_cm-1": {"50%": 52, "90%": 123}, "percent_of_heat_by_the_lowest_three_branches_in_100_nm_grains": 68, "lattice_thermal_diffusivity_mm2_per_s": 1.2, "isochoric_heat_capacity_MJ_per_m3_K": 1.7, "heat_carriers": {"median_free_path_nm": 16, "median_speed_km_per_s": 2.0, "median_lifetime_ps": 6.8, "percent_of_heat_capacity_that_carries_half_the_heat": 1.2}, "frequency_below_which_heat_is_carried_cm-1": {"50%": 37, "90%": 101}, "percent_of_heat_by_frequency_cm-1": {"0 to 20": 21, "20 to 40": 32, "40 to 60": 16, "60 to 80": 13, "80 to 100": 7, "100 to 120": 2, "120 to 140": 3, "140 to 160": 1, "over 160": 4}, "percent_of_heat_by_branch": {"1": 28, "2": 27, "3": 20, "4": 5, "5": 2, "6": 5, "7 to 21": 13}, "modes_that_carry_the_most_heat": [{"branch": 3, "at": "q = (1/13, 0, 1/5)", "equivalent_wavevectors": 8, "frequency_cm-1": 24, "speed_km_per_s": 3.6, "lifetime_ps": 28, "percent_of_heat": 3.9}, {"branch": 1, "at": "q = (0, 0, 1/5)", "equivalent_wavevectors": 2, "frequency_cm-1": 6, "speed_km_per_s": 1.3, "lifetime_ps": 1000, "percent_of_heat": 3.8}, {"branch": 2, "at": "q = (0, 0, 1/5)", "equivalent_wavevectors": 2, "frequency_cm-1": 6, "speed_km_per_s": 1.3, "lifetime_ps": 1000, "percent_of_heat": 3.8}, {"branch": 3, "at": "q = (1/13, 0, 0)", "equivalent_wavevectors": 4, "frequency_cm-1": 23, "speed_km_per_s": 4.0, "lifetime_ps": 30, "percent_of_heat": 3.2}, {"branch": 1, "at": "q = (1/13, 0, 0)", "equivalent_wavevectors": 4, "frequency_cm-1": 8, "speed_km_per_s": 1.4, "lifetime_ps": 180, "percent_of_heat": 2.6}, {"branch": 3, "at": "q = (1/13, 1/13, 1/5)", "equivalent_wavevectors": 8, "frequency_cm-1": 35, "speed_km_per_s": 4.1, "lifetime_ps": 10, "percent_of_heat": 1.7}, {"branch": 1, "at": "q = (1/13, 0, 1/5)", "equivalent_wavevectors": 8, "frequency_cm-1": 16, "speed_km_per_s": 2.7, "lifetime_ps": 18, "percent_of_heat": 1.3}, {"branch": 1, "at": "q = (1/13, 0, 2/5)", "equivalent_wavevectors": 8, "frequency_cm-1": 18, "speed_km_per_s": 2.2, "lifetime_ps": 32, "percent_of_heat": 1.2}], "heat_capacity_weighted_anharmonic_linewidth_percent_of_frequency": 6.1, "cubic_forces_at_classical_thermal_displacements_percent_of_harmonic": 29, "four_phonon_percent_of_heat_carrying_phonons_scattering": 15, "tunnelling_percent_of_conductivity": 9}, "ground_state": {"method": "r²SCAN+rVV10", "program": "dft", "energy_above_hull_meV_per_atom": 0, "magnetic_order": "none"}, "notes_on_the_results": {"notes": ["The conductivity would be 19% higher without four-phonon scattering, and 1% lower in the relaxation-time approximation.", "Our own correction for the longest sound waves, which phono3py's mesh samples poorly, gives 9% of the conductivity.", "The grains' walls are taken to scatter every phonon. The conductivity in grains includes 0.18 W/(m K) of tunnelling, which was calculated again with the walls' scattering added to the modes' widths. The values by axis within one grain include tunnelling.", "Tunnelling isn't calculated again for the mean values without four-phonon scattering and with one isotope of each element, but is held at 0.18 W/(m K).", "By the fitted force constants, the lowest optical mode at Γ is 57 cm⁻¹, moving the atoms mostly perpendicular to c, with 76% of its kinetic energy on Rb and 24% on Cl; and the lowest mode of the waves that double the cell, at the zone-boundary point q = (0, 0, 1), is 19 cm⁻¹, moving the atoms mostly perpendicular to c, with 43% of its kinetic energy on Rb, 30% on Cd, 17% on Cl and 11% on F. Under 40 cm⁻¹ the fit can be off by tens of cm⁻¹, and can hide a weak instability. A mode can be low because its atoms are heavy, so these shares needn't show which atom is held most loosely.", "At 300 K its phonons are strongly damped. Heat then also shifts their frequencies, which is left out, and can change the value by a third or more.", "A separate calculation of its harmonic spectrum, by frozen waves, found no imaginary mode at its own wavevectors."]}, "run_times": {"this_property": ["Drawing of randomly displaced supercells: 1 s on 4 vCPUs (AMD EPYC).", "r²SCAN+rVV10 single point, 80 runs: from 8 s (28 atoms, 4 k-points) to 24 s (35 atoms, 6 k-points) on 4 vCPUs, summing to 20 min.", "r²SCAN+rVV10 single point, 22 runs (35 atoms): from 6 s to 23 s (both of those: 2×2×2 k-mesh) on 16 vCPUs, summing to 3.2 min.", "r²SCAN DFPT permittivity and Born charges with their ground state (7 atoms, 75 k-points, further k-points of its own for the field's response): 15 s on 4 vCPUs (AMD EPYC).", "phono3py and FourPhonon, phonon Boltzmann transport with three-phonon scattering and randomly sampled four-phonon processes, after a fit of force constants to given forces (7 atoms, 1,690 three-phonon q-points): 3.8 min on 16 vCPUs (AMD EPYC).", "Together these used 3.2 vCPU-hours."]}}